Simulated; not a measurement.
{"material": "amorphous Al₆₉Si₂₃La₈ oxide", "family": "amorphous high-κ oxides", "design": {"base": "Al", "second": "La", "second_percent": 8, "third": "Si", "third_percent": 23, "fourth": null, "fourth_percent": 0, "nitrogen": 0}, "nominal_atomic_percent": {"Al": 26.39, "La": 3.06, "O": 61.76, "Si": 8.8}, "method": "The learned potential PET-MAD-S 1.6 cooled 6 melts of about 102 atoms (starting temperature 3500 to 4000 K) at 78 to 89 K/ps, with its pressure corrected to DFT's, to 45% of their starting temperature, and then to 300 K in a few ps. r²SCAN+rVV10 then relaxed each glass's atoms and volume at 0 K. Springs kept the hot anions from pairing. So fast a quench leaves more disorder than a real glass has, and the composition may really crystallise or unmix. VASP then calculated the cells in r²SCAN+rVV10 at one k-point, without spin. A cell counts as relaxed if no force is over 0.15 eV/Å. A learned potential proposes how the ions follow a strain or a field, and directions in which it slides are pinned. That can leave one cell's modulus a fifth too high. The moduli are Voigt's averages, an upper bound. Neighbours are counted within 1.32 times the cation's usual distance to its three nearest anions, and their means are over the cations. The mean bond length averages each kind of bond's median. The formation energy is from the elements' crystals and molecules, whose runs had their own cutoff and k-meshes, with no correction. ε∞ and the Born charges are plain r²SCAN's. The spectrum is VASP's r²SCAN+U, with a U of 3 eV on La's 4f shell, in Dudarev's form. It is of independent electrons on a 2×2×2 mesh, with the empty bands raised by HSE06's shift from r²SCAN+U's levels. Tauc's line is fitted where α is 30,000 to 200,000 per cm, and no gap is given where it ends well below the cells' lowest transitions. The index is at 633 nm, from ε∞ in a finite field, with that spectrum's dispersion.", "check_against_measurements": {"summary": "Against measurements on dense films and bulk glasses of oxides and oxynitrides, this method's mean error, and its root-mean-square error in a change, were: density 1% low and 5% (45 cases); Young's modulus 18% low and 21% (29 cases); index 1% high and 3% (34 cases); dielectric constant κ 3% low and 37% (76 cases); Tauc gap 13% low and 23% (31 cases, and 1 with no value). Over amorphous materials of all sorts, they were 1% high and 2% for 50 bond lengths, and 1% high and 13% for 53 coordination numbers. No formation energy or thermal conductivity was compared. Those cases had no U on La, so the Tauc gap and the index with it haven't been compared with measurements.", "properties": {"density": {"bar": "met", "least_change_taken_as_resolved": "12%"}, "Young's modulus": {"bar": "missed, with an error in a change of 21% (23% among films), against a bar of 11% and 64% for predicting no change", "least_change_taken_as_resolved": "26%"}, "refractive index": {"bar": "missed, with an error in a change of 4.1% among films, against a bar of 3.5% and 19% for predicting no change", "least_change_taken_as_resolved": "7%"}, "dielectric constant κ": {"bar": "missed, with an error in a change of 37% (45% among films), against a bar of 15% and 90% for predicting no change", "least_change_taken_as_resolved": "57%"}, "Tauc gap": {"bar": "missed, with an error in a change of 23%, against a bar of 9% and 39% for predicting no change", "least_change_taken_as_resolved": "26%"}, "mean bond length": {"bar": "missed, with an error in a change of 2.7% among films, against a bar of 2% and 22% for predicting no change", "least_change_taken_as_resolved": "4%"}, "mean coordination number": {"bar": "missed, with an error in a change of 13% (15% among films), against a bar of 10% and 69% for predicting no change", "least_change_taken_as_resolved": "17%"}}}, "density_g_per_cm3": {"mean": 3.242, "standard_error": 0.038, "cells": 6}, "youngs_modulus_gpa": {"mean": 110.96, "standard_error": 5.518, "cells": 6}, "refractive_index": {"mean": 1.658, "standard_error": 0.01, "cells": 4}, "static_dielectric_constant": {"mean": 8.565, "standard_error": 0.242, "cells": 4}, "tauc_gap_ev": {"mean": 6.022, "standard_error": 0.034, "cells": 4}, "mean_coordination": {"mean": 4.556, "standard_error": 0.035, "cells": 6}, "mean_bond_length_angstrom": {"mean": 1.853, "standard_error": 0.003, "cells": 6}, "formation_energy_ev_per_atom": {"mean": -3.184, "standard_error": 0.005, "cells": 6}, "reuss_lower_bound_on_youngs_modulus_gpa": 99.443, "neighbours": {"Al": {"O": {"number": 4.42, "median_distance_angstrom": 1.792}}, "La": {"O": {"number": 7.333, "median_distance_angstrom": 2.548}}, "O": {"Al": {"number": 1.894, "median_distance_angstrom": 1.792}, "La": {"number": 0.349, "median_distance_angstrom": 2.548}, "Si": {"number": 0.577, "median_distance_angstrom": 1.634}}, "Si": {"O": {"number": 4.037, "median_distance_angstrom": 1.634}}}, "spectrum": {"note": "Near and below the gap it includes the defect states that so fast a quench leaves.", "photon_energy_ev": [5.0, 5.5, 6.0, 6.5, 7.0, 7.5, 8.0, 8.5, 9.0], "epsilon_2": [0.0, 0.003, 0.035, 0.098, 0.237, 0.495, 0.802, 1.188, 1.504]}, "notes_on_the_results": {"remarks": ["HSE06's highest filled and lowest empty levels at Γ, which may be a defect's, lie 5.46, 5.29, 5.31, 5.68 eV apart in the cells. It puts the six levels on each side of the gap 1.22 eV further apart, on average, than r²SCAN+U does.", "Tauc's line is fitted to the cells' mean r²SCAN+U spectrum of independent electrons, raised by that much, where α is 30,000 to 200,000 cm⁻¹. α first reaches 10,000 cm⁻¹ at 6.30 eV and 100,000 cm⁻¹ at 7.55 eV.", "The cells' own indices are 1.640, 1.652, 1.655, 1.686, and those cells' mean density is 3.236 g/cm³."]}, "run_times": ["melt and quench on the learned potential PET-MAD-S 1.6 (with VASP's single points, to correct its pressure), 6 runs (102 atoms): 4,960 to 9,376 s each on 4 vCPUs (AMD EPYC).", "r²SCAN+rVV10 relaxation in VASP, 6 runs (102 atoms): 404 to 854 s each on 16 vCPUs (AMD EPYC).", "r²SCAN response to a field in VASP, 4 runs (102 atoms): 958 to 2,828 s each on 16 vCPUs (AMD EPYC, Intel Xeon).", "r²SCAN+rVV10 force constants in VASP, 4 runs (102 atoms): 523 to 2,156 s each on 16 vCPUs (AMD EPYC, Intel Xeon).", "r²SCAN+rVV10 elastic constants in VASP, 6 runs (102 atoms): 839 to 1,062 s each on 16 vCPUs (AMD EPYC, Intel Xeon).", "HSE06 levels in VASP, 4 runs (102 atoms): 109 to 216 s each on 16 vCPUs (AMD EPYC, Intel Xeon).", "r²SCAN response to a field in VASP (again, by damped steps, as the Born charges had missed their sum rule) (102 atoms): 1,314 s on 16 vCPUs (AMD EPYC).", "r²SCAN+U levels in VASP, 4 runs (102 atoms): 113 to 180 s each on 4 vCPUs (AMD EPYC).", "r²SCAN+U optical spectrum in VASP, 4 runs (102 atoms): 354 to 584 s each on 16 vCPUs (AMD EPYC)."]}